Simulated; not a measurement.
{"formula": "La8RuRh3", "space_group": "C222", "property": "plasma frequency and Fermi velocity", "method": {"name": "r²SCAN", "program": "The DFT code and BoltzTraP2 26.3.1", "known_error": "In our tests on 28 metals, its plasma frequencies missed the measured ones by 13% in the median and were mostly too high, most of all in the magnets Fe and FeSn, at 1.7 and 2.6 times the measured."}, "notes": ["BoltzTraP2 interpolated the bands from 4403 irreducible k-points. The sums over the Fermi surface are at 300 K, without spin–orbit coupling. The plasma frequency is Drude's, unscreened. All electrons are taken to have one mean free path λ, which isn't calculated. Correlations that make electrons heavier are left out."], "structure": {"cell": {"a": 8.063, "b": 11.92, "c": 8.261}, "sites": [["La", "4g", 0, 0.2352, 0], ["La", "4h", 0, 0.2381, 0.5], ["La", "8l", 0.2429, 0.0082, 0.246], ["Ru", "2a", 0, 0, 0], ["Rh", "2d", 0, 0, 0.5], ["Rh", "4k", 0.25, 0.25, 0.2557]], "relaxed_in": "r²SCAN", "starting_structure": "a calculated one from the Alexandria database"}, "values": {"plasma_frequency_eV": 2.56, "rms_fermi_velocity_1e5_m_per_s": 3.15, "resistivity_times_mean_free_path_1e-16_ohm_m2": 25.7, "lowest_plasma_frequency_eV": 2.11, "highest_plasma_frequency_eV": 2.96, "resistivity_times_mean_free_path_along_best_axis_1e-16_ohm_m2": 21.0, "resistivity_times_mean_free_path_along_worst_axis_1e-16_ohm_m2": 34.0}, "ground_state": {"method": "r²SCAN", "program": "dft", "energy_above_hull_meV_per_atom": 32, "magnetic_order": "none"}, "notes_on_the_results": {"notes": ["The plasma frequency is 2.96 eV along c, 2.53 along b and 2.11 along a, with a root mean square of 2.56. On their own k-mesh, these sums have 0.83 states per eV and atom at the Fermi level.", "The resistivity times λ is 21.0 × 10⁻¹⁶ Ω m² along c, 25.1 along b and 34.0 along a, with a harmonic mean of 25.7."]}, "run_times": {"this_property": ["r²SCAN single point with band energies, 15 runs (12 atoms, 128 k-points): from 33 s (bands at 42 k-points) to 2.3 min (bands at 1,101 k-points) on 16 vCPUs (AMD EPYC), summing to 22 min.", "BoltzTraP2, band interpolation and Boltzmann transport, 5 runs (12 atoms): from 3 s (8 bands, 42 irreducible k-points) to 13 s (9 bands, 1,679 irreducible k-points) on 4 vCPUs (AMD EPYC), summing to 28 s.", "BoltzTraP2, band interpolation and Boltzmann transport (12 atoms, 9 bands, 4,403 irreducible k-points): 64 s on 32 vCPUs (AMD EPYC).", "Together these used 6.4 vCPU-hours."]}}